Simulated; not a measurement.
{"formula": "CuAgAuAl", "space_group": "F-43m", "property": "optical response and colour of a metal", "method": {"name": "r²SCAN", "program": "dft", "known_error": "In our tests on 21 metals, its reflectance near 633 nm missed the measured one by 4 percentage points in the median, but by 19 to 28 in copper, TiN and AuAl₂, and in an earlier test by 38 in VN."}, "notes": ["The spectrum is that of independent particles, without local fields or spin–orbit coupling. The free electrons' damping isn't calculated, but taken as 0.1 eV. The transitions between bands are smeared by 0.1 eV, and their lifetimes, which would smooth peaks and dips, are left out.", "A reflectance is a flat surface's at normal incidence, and the colour is that of its mirror reflection in daylight. They and ε are means over polarisations. The film is free-standing and has that mean ε, and the sunlight is AM1.5G. The sphere is far smaller than the wavelength, and a value for a range is a mean over photon energy. The dip is the lowest clear local minimum from 390 to 750 nm, and its place is only rough.", "r²SCAN puts the filled d bands of Cu, Ag and Au too high, so any transitions from them begin too low, in a true metal by some tenths of an eV.", "The lowest plasmon is taken as the first energy at which ε₁ rises through zero with an ε₂ under 2, or under 5 if that zero is sharp. The strongest peak of energy loss can lie far higher."], "structure": {"cell": {"a": 6.221}, "sites": [["Cu", "4a", 0, 0, 0], ["Ag", "4c", 0.25, 0.25, 0.25], ["Au", "4d", 0.75, 0.75, 0.75], ["Al", "4b", 0.5, 0.5, 0.5]], "relaxed_in": "r²SCAN", "starting_structure": "a calculated one from the Alexandria database"}, "values": {"unscreened_plasma_energy_of_free_electrons_eV": 8.86, "lowest_plasmon_eV": 2.38, "interband_onset_eV": null, "width_of_clear_window_above_plasmon_eV": 0.0, "reflectance_percent": {"450 nm": 43, "550 nm": 65, "633 nm": 93, "650 nm": 94}, "permittivity_at_633_nm": {"ε1": -12, "ε2": 1.6}, "dip_in_reflectance": {"wavelength_nm": 520, "reflectance_percent": 24}, "interband_ε2": {"0.5 eV": 48, "0.75 eV": 9.7, "1 eV": 3.8, "1.25 eV": 1.9, "1.5 eV": 1.1, "2 eV": 0.59, "3 eV": 12, "5 eV": 4.8}, "plasmonic_quality_−ε1/ε2_at_633_nm": 7.3, "colour_CIELAB": {"L*": 84, "a*": 26, "b*": 23, "C*": 35}, "sunlight_absorbed_by_an_opaque_piece_percent": 20, "daylight_through_a_10_nm_film_percent": 68, "absorption_of_a_small_sphere_in_water_um2_per_um3": {"400 to 700 nm": 28, "700 to 1350 nm": 0.68}, "mean_interband_ε2_from_800_to_2500_nm": 8.1}, "ground_state": {"method": "r²SCAN", "program": "dft", "energy_above_hull_meV_per_atom": 61, "magnetic_order": "none"}, "notes_on_the_results": {"notes": ["With the transitions between bands, the lowest plasmon lies at 2.38 eV, where the mean ε₁ rises through zero and ε₂, with the free electrons' part, is 3.5. With such a loss a zero counts only if its width is under a fifth of its energy, and this one's width is 0.26 eV, which depends on the assumed damping.", "Up to 8 eV, the mean ε₂ of the transitions between bands has a local peak of 12 at 3.1 eV. It is already over 1 at 0.3 eV, the lowest energy that is looked at, so no onset is given. But it falls under 1 higher up. Counting only energies below 5 eV, it stays there longest from 1.57 eV, and that stretch ends at 2.17 eV. It is over 1 at the plasmon, so no clear window, in which it would stay under 1, opens there.", "Between 0.5 and 5 eV, a small sphere of it in water absorbs with its most prominent peak at 2.25 eV, where its cross-section for each volume is 115 μm² per μm³ and ε is −3.7 + 2.1i. The sphere's plasmon needs ε₁ near −3.5 and a small ε₂."]}, "run_times": {"this_property": ["r²SCAN single point with independent-particle optics (4 atoms, 1,024 k-points, 51 bands, k·p interpolation between the k-points): 25 s on 4 vCPUs (AMD EPYC)."]}}